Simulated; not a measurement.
{"formula": "TlCl2", "space_group": "I4_1/a", "property": "lattice thermal conductivity", "of": {"temperature_K": 600}, "method": {"name": "the phonons' Boltzmann equation with three-phonon, four-phonon and isotope scattering, and wave-like tunnelling between branches, on forces from r²SCAN+rVV10", "program": "The DFT code, phono3py 4.13 and FourPhonon 1.3, with our own scripts for the force constants", "known_error": "In our tests near 300 K, some in PBEsol, crystals that were too anharmonic for this method or had imaginary modes came out at 0.3 to 4 times the measured value."}, "notes": ["An element's sites are numbered in the order in which the structure lists them.", "Wavevectors q are in the reciprocal axes of the conventional cell.", "The vibrations are calculated without spin–orbit coupling, which can shift them with such heavy atoms.", "The remaining notes are on the crystal's structure and ground state.", "The gap of a halide in r²SCAN+rVV10 is typically 25 to 35% too narrow, by our tests."], "caution": "Some of these results are doubtful; see the notes after them.", "values": {"conductivity_W_per_m_K": null}, "structure": {"origin_choice": 2, "cell": {"a": 6.975, "c": 15.058}, "sites": [["Tl", "4a", 0, 0.25, 0.125], ["Tl", "4b", 0, 0.25, 0.625], ["Cl", "16f", 0.1708, 0.0082, 0.2141]], "relaxed_in": "r²SCAN+rVV10", "starting_structure": "a calculated one from the Materials Project"}, "ground_state": {"method": "r²SCAN+rVV10", "program": "dft", "energy_above_hull_meV_per_atom": 12, "magnetic_order": "none"}, "notes_on_the_results": {"notes": ["The conductivity isn't settled, since in displacements as large as thermal motion's at 600 K the cubic forces are 37.9% of the harmonic ones, and we trust force constants of the lattice at rest only up to 30%. The fitted force constants give no imaginary phonon.", "Its phonons' widths are on average 46.0% of their frequencies, counting none as over 100%, where we trust this perturbation theory only up to 8%. Without four-phonon scattering, whose calculated rates are unsure once they are so high, the mean width would be 15.6%. The solution itself came to 0.24 W/(m K), as a mean over directions. That and the figures below may be far off, and count as no values. In our tests, crystals that were too anharmonic mostly came out at 0.4 to 0.9 times their measured conductivities, but CuI at 4 times. The force constants were fitted to the forces in 118 randomly displaced supercells, with Born charges found by perturbation theory with r²SCAN.", "By direction, the solution came to 0.26 W/(m K) in the plane of a and b, and 0.21 along c.", "The heat capacity is 1.34 MJ/(m³ K). In displacements as large as classical thermal motion's, the cubic forces are 38% of the harmonic ones. The strongest bonds set that figure, which says little of a loosely held atom. Over all the modes, most of which carry little heat, the phonons' widths are on average 46.0% of their frequencies, and would be 15.6% without four-phonon scattering. Four-phonon collisions make 56% of the scattering of those that carry the heat.", "Half of the heat is carried by phonons below 14 cm⁻¹, and nine tenths below 80, in a spectrum that reaches 295 and whose widest gap runs from 137 to 258. Half is carried by free paths of over 2.1 nm, in modes that hold 0.40% of the heat capacity. Half is carried by phonons that are faster than 1.0 km/s, and half by those that live longer than 1.8 ps. These medians follow whichever modes still carry the heat, so more scattering can raise them.", "By frequency, in steps of 20 cm⁻¹ from zero, the shares of the heat are 64, 16, 8, 1, 2 and 3%, with 5% above 120. By branch, counted from the lowest at each wavevector, the first 6 carry 23, 28, 18, 2, 3 and 8%, and the other 30 together 20%.", "These are the 8 modes with the largest shares of the heat on this mesh of 810 wavevectors, each with its number of equivalent wavevectors, its frequency, speed and lifetime, and their joint share: branch 2 at q = (1/9, 0, 0), ×4, 6 cm⁻¹, 1.7 km/s, 16 ps, 11.9%; branch 3 at q = (1/9, 0, 0), ×4, 12 cm⁻¹, 2.3 km/s, 3.0 ps, 4.0%; branch 1 at q = (1/9, 1/9, 0), ×4, 6 cm⁻¹, 1.6 km/s, 7.5 ps, 4.0%; branch 2 at q = (1/9, 0, 1/5), ×8, 8 cm⁻¹, 1.2 km/s, 5.8 ps, 3.3%; branch 3 at q = (1/9, 0, 1/5), ×8, 16 cm⁻¹, 2.1 km/s, 1.8 ps, 3.2%; branch 1 at q = (1/9, 0, 0), ×4, 6 cm⁻¹, 1.1 km/s, 11 ps, 2.9%; branch 3 at q = (0, 0, 1/5), ×2, 10 cm⁻¹, 2.2 km/s, 6.2 ps, 2.8%; branch 1 at q = (1/9, 0, 1/5), ×8, 6 cm⁻¹, 0.95 km/s, 7.8 ps, 2.7%. The modes nearest Γ also stand for the longer waves that the mesh misses, so their shares, and those of the lowest frequencies, depend on the mesh. The four-phonon rates are sampled at random, so the lifetime and share of a mode that is scattered mostly that way can be far off.", "It would be 30% higher without four-phonon scattering, the same with one isotope of each element, and the same by relaxation times. Tunnelling between modes gives 81% of it, or 0.20 W/(m K), which is left out of the shares of the heat above. Our own correction for the longest sound waves, which phono3py's mesh samples poorly, gives 3% of the conductivity. In grains of 100 nm, whose walls scatter every phonon, it is 0.24 W/(m K), or 100% as much. That includes 0.20 W/(m K) of tunnelling, which was calculated again with the walls' scattering added to the modes' widths. Of the heat in those grains, tunnelling aside, half is carried below 16 cm⁻¹ and nine tenths below 87, and the lowest three branches carry 66%. With tunnelling, the conductivity within such a grain is 0.25 W/(m K) along a, 0.25 along b and 0.21 along c. Tunnelling isn't calculated again for the mean values without four-phonon scattering and with one isotope of each element, but is held at 0.20 W/(m K).", "By the fitted force constants, the lowest optical mode at Γ is 25 cm⁻¹, moving the atoms mostly along c, with 90% of its kinetic energy on Tl (54% on Tl1 and 36% on Tl2) and 10% on Cl; and the lowest mode of the waves that double the cell, at the zone-boundary point q = (0, 0, 1), is 17 cm⁻¹, moving the atoms mostly perpendicular to c, with 72% of its kinetic energy on Tl (40% on Tl2 and 32% on Tl1) and 28% on Cl. Under 40 cm⁻¹ the fit can be off by tens of cm⁻¹, and can hide a weak instability. A mode can be low because its atoms are heavy, so these shares needn't show which atom is held most loosely.", "At 600 K its phonons are strongly damped. Heat then also shifts their frequencies, which is left out, and can change the value by a third or more.", "A separate calculation of its harmonic spectrum, by frozen waves, found no imaginary mode at its own wavevectors."]}, "run_times": {"this_property": ["Drawing of randomly displaced supercells: 2 s on 4 vCPUs (AMD EPYC).", "r²SCAN+rVV10 single point, 82 runs: from 6 s (60 atoms, 2 k-points) to 18 s (60 atoms, 6 k-points) on 16 vCPUs (AMD EPYC), summing to 14 min.", "r²SCAN+rVV10 single point, 40 runs: from 14 s (36 atoms, 2 k-points) to 21 s (36 atoms, 4 k-points) on 4 vCPUs (AMD EPYC), summing to 13 min.", "r²SCAN DFPT permittivity and Born charges with their ground state (12 atoms, 4×4×4 k-mesh, further k-points of its own for the field's response): 9 s on 16 vCPUs (AMD EPYC).", "phono3py and FourPhonon, phonon Boltzmann transport with three-phonon scattering and randomly sampled four-phonon processes, after a fit of force constants to given forces (12 atoms, 810 three-phonon q-points): 3.6 min on 16 vCPUs (AMD EPYC).", "Together these used 5.5 vCPU-hours."]}}